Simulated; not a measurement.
{"formula": "C6H5O3PSn", "space_group": "Cc", "property": "point defect", "of": {"defect": "C vacancy", "site_is_one_of": [["C", "4a", -0.1275, 0.2833, 0.7262], ["C", "4a", 0.065, 0.3763, 0.8572], ["C", "4a", 0.0456, 0.3307, 0.721], ["C", "4a", 0.2475, 0.1745, 0.5107], ["C", "4a", 0.2268, 0.2196, 0.3731], ["C", "4a", 0.4119, 0.1257, 0.5011]]}, "method": {"name": "r²SCAN+rVV10 supercell at one k-point, searched from several starting structures in PBEsol, corrected for its size, and set against HSE06's band edges", "program": "VASP 6.6.1, with our DFT code for the band edges and the permittivity, and pydefect 0.10.1 for the correction"}, "notes": ["Charges from +2 to −2 were calculated, in a supercell of 96 atoms whose images lie 9.5 Å apart. There, at one mean-value k-point, away from Γ, VASP relaxed 20 defect structures with PBEsol, and then, with r²SCAN+rVV10, the best at each charge that the defect held. A relaxation stops, often at its first step in the second functional, once it is predicted to gain under 4 meV more in the first or 8 meV in the second, and that gain is counted. One that runs out of steps may have up to 50 meV left. The size correction (after Kumagai and Oba) uses a static permittivity of 4.3 to 5.3 by axis. Of the six sites that C has, only three were calculated.", "Only the nearest neighbours are listed, so longer bonds may be left out.", "The remaining notes are on the crystal's structure and ground state.", "The gap in r²SCAN+rVV10 is typically 20 to 30% too narrow, by our tests."], "caution": "Some of these results are doubtful; see the notes after them.", "values": {"stable_charges": null, "transition_levels": null, "formation_energy_with_fermi_level_at_valence_band_top_eV": null, "formation_energy_with_fermi_level_in_mid_gap_eV": null}, "structure": {"cell": {"a": 4.873, "b": 23.131, "c": 6.821, "beta": 107.19}, "sites": [["Sn", "4a", 0, 0.0594, 0], ["H", "4a", -0.1525, 0.2487, 0.6152], ["H", "4a", 0.1969, 0.4138, 0.8509], ["H", "4a", 0.163, 0.3329, 0.6089], ["H", "4a", 0.1314, 0.1757, 0.6238], ["H", "4a", 0.0923, 0.2568, 0.3762], ["C", "4a", -0.1275, 0.2833, 0.7262], ["C", "4a", 0.065, 0.3763, 0.8572], ["C", "4a", 0.0456, 0.3307, 0.721], ["C", "4a", 0.2475, 0.1745, 0.5107], ["C", "4a", 0.2268, 0.2196, 0.3731], ["C", "4a", 0.4119, 0.1257, 0.5011], ["P", "4a", 0.3857, 0.0628, 0.6486], ["O", "4a", 0.1711, 0.0235, 0.497], ["O", "4a", 0.1808, 0.4669, 0.2241], ["O", "4a", 0.2795, 0.084, 0.8256]], "relaxed_in": "r²SCAN+rVV10", "starting_structure": "a measured one from the Crystallography Open Database"}, "ground_state": {"method": "r²SCAN+rVV10", "program": "our DFT code", "energy_above_hull_meV_per_atom": 118, "magnetic_order": "none"}, "notes_on_the_results": {"notes": ["The band edges are HSE06's, by our DFT code, 4.6 eV apart. Aligned by the mean electrostatic potential, HSE06's valence-band top lies 0.37 eV below r²SCAN+rVV10's, and its conduction-band bottom 0.42 eV above r²SCAN+rVV10's, whose gap is 3.79 eV with the supercell's settings. These values leave out spin–orbit coupling, which hardly changes the ground state's gap. Unless it is said below, a deep level stays put while those edges move, so its depth changes by that edge's shift.", "The defect's levels aren't settled, since at a charge of +2 the whole cell rearranged.", "The study goes on without counting those runs of the defect, so none of the numbers below is settled. That leaves no calculated state at a charge of +2, though one there may be stable. It may lie far lower, so any formation energy below may be far too high, and any charge beyond those that were calculated is a guess. The perfect crystal itself may gain by the distortion that one of the defect's states sets off. As the Fermi level rises through the gap, the defect's charge goes from +1 to 0, then −1, then −2. (+1/0) lies 0.42 eV above the valence-band top and 4.16 eV below the conduction-band bottom. (0/−1) lies 4.19 eV above the valence-band top and 0.39 eV below the conduction-band bottom. (−1/−2) lies 4.48 eV above the valence-band top and 0.10 eV below the conduction-band bottom.", "At a charge of 0, one H atom nearby moves 2.7 Å, into the empty site, and then has 1 C at 1.11 Å, while 2 other H atoms move 1.4 to 2.0 Å, and 3 atoms have between them formed 1 C–C bond of 1.49 Å and 1 C–P bond of 1.82 Å. At a charge of −1, with one unpaired electron and 57% of the atoms' spin on two C, one H atom nearby moves 2.2 Å, into the empty site, and then has 1 C at 1.13 Å, while 3 other H atoms move 1.2 to 2.2 Å, and 5 atoms have between them formed 1 C–C bond of 1.50 Å, 1 C–P bond of 1.79 Å and 1 C–Sn bond of 2.45 Å. At a charge of +1, with one unpaired electron and 46% of the atoms' spin on one Sn and one C, one H atom nearby moves 3.0 Å, into the empty site, and then has 1 C at 1.11 Å, while 3 other H atoms move 1.6 to 2.3 Å, and 3 atoms have between them formed 1 C–C bond of 1.49 Å and 1 C–P bond of 1.85 Å. At a charge of −2, one H atom nearby moves 2.3 Å, into the empty site, and then has 1 C at 1.15 Å, while 2 other H atoms move 1.8 to 2.1 Å, and 8 atoms have between them formed 1 C–C bond of 1.51 Å, 1 C–P bond of 1.79 Å, 2 C–Sn bonds of 2.29 to 2.53 Å and 1 O–Sn bond of 2.31 Å.", "Formation energy, not settled: 0.76 eV with the Fermi level in mid-gap (0.35 eV at the valence-band top and 0.28 eV at the conduction-band bottom), with a chemical potential, counted from the element at 0 K, of 0.00 eV for C, in equilibrium with elemental C and solid CH₄ from the Materials Project. By these energies the crystal can't form from H₂ and O₂ at 1000 K and 1 bar (−0.71 eV for H and −1.10 eV for O), so, of the growths that its competing phases allow, the one that needs the least of those gases is taken, whether or not it is the best. These energies put the crystal 118 meV per atom above its competing phases of other formulas, so it is taken as level with them, which narrows the chemical potentials' range or fixes them.", "At a charge of +1 the defect can capture an electron from the conduction-band bottom, which frees 4.16 eV. Its luminescence isn't settled, since its levels aren't, so these numbers are only for information. The atoms then move, by 7.0 amu^½ Å in mass-weighted distance, and give 0.96 eV to phonons, so the emission peaks at 3.20 eV. Of that relaxation, 0.20 eV is the correction for the cell's size, mostly for the ions' polarisation beyond it. The motion and its forces are only those within the cell. By the forces that set off that motion, the phonons' mean energy is 63 meV, and so the Huang–Rhys factor is 15. That makes the band 0.58 eV wide at half its height in the cold, and 0.63 eV at 300 K. The two states' parabolas cross 2.7 eV up, which is the classical barrier to capture without light. Any error in HSE06's gap passes into these energies.", "At a charge of +2 and −2 at least one starting structure didn't settle, or rearranged the whole cell, and is left out. It didn't settle on every site, so a lower one may have been missed. That near the conduction-band bottom, and at so high a charge, (−1/−2) may not lie in the gap at all, given the error of the correction for the cell's size.", "These further numbers aren't settled. A state at a charge of +2 isn't counted, since the whole cell rearranged. If it is counted, then by r²SCAN+rVV10's own states, at +2, +1, 0, −1 and −2, (+2/+1) lies 0.37 eV above the valence-band top.", "The remaining notes are on the crystal's structure and ground state.", "The crystal's relaxation moved far from the starting structure.", "Its volume ends 7% smaller and its cell's b ends 6% shorter than in the measured structure from which it began. The calculation leaves out thermal and zero-point expansion."], "on_the_method": {"known_error": "This sort of defect wasn't checked systematically, but donors' levels deeper than 0.1 eV were 0.4 eV from measured ones on average, and anion vacancies' 0.6 eV; formation energies were 0.5 eV off for Schottky and Frenkel pairs, nearly all in halides, and a like calculation of neutral oxygen vacancies was 0.8 eV off."}}, "run_times": {"this_property": ["Our DFT code, r²SCAN single point (32 atoms, 30 k-points): 25 s on 4 vCPUs (AMD EPYC).", "Our DFT code, r²SCAN single point (32 atoms, 120 k-points): 24 s on 16 vCPUs (AMD EPYC).", "Our DFT code, r²SCAN single point with band energies, 3 runs (32 atoms, 30 k-points): from 14 s (bands at 10 k-points) to 35 s (bands at 88 k-points) on 16 vCPUs (AMD EPYC), summing to 64 s.", "Our DFT code, HSE06 single point with band energies (32 atoms, 15 k-points, bands at 4 k-points): 2.9 min on 16 vCPUs (Intel Xeon).", "Our DFT code, r²SCAN single point with band energies (32 atoms, 48 k-points, bands at 4 k-points): 15 s on 16 vCPUs (Intel Xeon).", "Our DFT code, r²SCAN DFPT Γ-point phonons, permittivity and Born charges with their ground state (32 atoms, 30 k-points, further k-points of its own for the field's response): 3.0 min on 16 vCPUs (Intel Xeon).", "pydefect, finite-size charge corrections, 25 runs: 2 to 3 s each on 4 vCPUs, summing to 52 s.", "Its runs, timed or not, include those on the perfect crystal, and any on an element, but not those behind its hull of competing phases."]}}